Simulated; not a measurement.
{"formula": "Ca2Pt4AlSi3", "space_group": "P-4m2", "property": "orbital make-up of the electronic states", "method": {"name": "r²SCAN, with Löwdin's projections of the states", "program": "our DFT code", "known_error": "In our tests on 61 crystals, our DFT code and VASP agreed within 0.05 eV on a centre and 1 point on a share nine times in ten, but another choice of orbitals often changes a share by 10 to 60% of itself, and typically moves a centre by 0.1 eV, or by 0.3 for an early metal's d and 0.7 for a metal's p."}, "notes": ["Our DFT code projects the states on free atoms' orbitals, made orthogonal by Löwdin's method, and our own script averages over energy, so counts and shares are approximate.", "A shell's centre is the mean energy of the middle 80% of its filled states, over all its element's atoms, and its marks are the means around their 10% and 90% points. Its count includes its share of the bonds, so a formally empty shell has one too.", "Energies are from the Fermi level, and states are counted down to −12 eV, or −17 for Al 3p and Si 3p. A shell may have gaps between its marks, so its centre is a mean and needn't be a level. Weight in a distant band can pull a mark far out, and the centre too.", "Densities of states are of both spins, and are converged to about 5%, except beside narrow peaks and in dips. Those at the Fermi level are averaged over about 0.1 eV, so beside a steep edge they take in its tail.", "The rest of the states lies in shells that aren't named, such as most elements' outer s, or in no orbital, as between the atoms. Most metals' empty p shells aren't projected on, so their neighbours' counts and shares take in part of that weight.", "The empty d shell of Ca is projected on for the shares, and not for the counts.", "The d shell of Ca is wide enough to take in part of the neighbours' states, so its weight at the Fermi level can be too high.", "These states are calculated without spin–orbit coupling, which would split Pt 5d."], "values": {"filled_shells": {"Pt 5d": {"electrons_per_atom": 9.1, "centre_eV": -4.29, "lower_mark_eV": -6.2, "upper_mark_eV": -2.3}, "Al 3p": {"electrons_per_atom": 2.3, "centre_eV": -3.92, "lower_mark_eV": -9.0, "upper_mark_eV": -0.4}, "Si 3p": {"electrons_per_atom": 3.1, "centre_eV": -4.06, "lower_mark_eV": -6.9, "upper_mark_eV": -0.5}}, "states_at_the_fermi_level_per_eV_per_atom": 0.51, "mean_states_per_eV_per_atom_in_ranges_from_the_fermi_level": {"−1.5 to 0 eV": 0.41, "−0.3 to 0 eV": 0.54, "0 to 0.3 eV": 0.43, "0 to 1.5 eV": 0.36}, "shares_at_the_fermi_level_percent": {"Pt 5d": 32, "Si 3p": 29, "Ca 3d": 17, "Al 3p": 9, "the rest": 13}, "states_at_the_fermi_level_per_eV_per_atom_of_its_element": {"Ca 3d": 0.43, "Pt 5d": 0.4, "Al 3p": 0.43, "Si 3p": 0.49}}, "structure": {"cell": {"a": 4.154, "c": 10.185}, "sites": [["Ca", "2g", 0, 0.5, 0.2496], ["Pt", "1a", 0, 0, 0], ["Pt", "1b", 0.5, 0.5, 0], ["Pt", "2g", 0, 0.5, 0.6354], ["Al", "1c", 0.5, 0.5, 0.5], ["Si", "1d", 0, 0, 0.5], ["Si", "2g", 0, 0.5, 0.8695]], "relaxed_in": "r²SCAN", "starting_structure": "a calculated one from the Alexandria database"}, "ground_state": {"method": "r²SCAN", "program": "our DFT code", "energy_above_hull_meV_per_atom": 0, "magnetic_order": "none"}, "notes_on_the_results": {"notes": ["Within 1.5 eV of the Fermi level the density of states, per eV and atom and averaged over about 0.1 eV, is highest (0.58) at −0.40 eV. Within 1.5 eV of the Fermi level it is lowest (0.25) at the upper end of that range."]}, "run_times": {"this_property": ["Our DFT code, r²SCAN single point with density of states, 2 runs (10 atoms, 324 k-points, 1,792-point k-mesh for the density of states): 27 to 30 s each on 16 vCPUs (AMD EPYC).", "Of these, the runs added for the analysis of the shells (methods run: r²SCAN) used 8.0 vCPU-minutes.", "Of these, the runs added for the analysis of the Fermi level (methods run: r²SCAN) used 7.2 vCPU-minutes.", "A calculation may also rest on runs that weren't added for it."]}}